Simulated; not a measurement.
{"formula": "C9H7NaO7", "space_group": "P-1", "property": "effective masses", "method": {"name": "r²SCAN+rVV10 without spin–orbit coupling or phonons, as the bare bands' conductivity masses, averaged over each edge's carriers at 300 K", "program": "The DFT code and BoltzTraP2 26.3.1"}, "notes": ["A carrier's mass is the harmonic mean over directions.", "The distance to the next band is the least at one k-point, among the states within 0.1 eV of the edge.", "A density-of-states mass gives the effective density of states at 300 K, and can lie under the conductivity mass where a band isn't parabolic.", "Values are capped at 50 mₑ. A heavier mass is only rough, and the interpolation's noise can make it far too light.", "Coordinates of k are in the reciprocal axes of the conventional cell.", "The remaining notes are on the crystal's structure and ground state.", "The gap in r²SCAN+rVV10 is typically 20 to 30% too narrow, by our tests."], "caution": "Some of these results are doubtful; see the notes after them.", "values": {"electron_mass_mₑ": 12, "electron_masses_by_direction_mₑ": {"at 3° from b": 5.1, "at 17° from the normal to the ab plane": 30, "at 23° from the normal to the bc plane": 36}, "electron_density_of_states_mass_mₑ": 9.6, "effective_density_of_conduction_states_at_300_K_per_cm3": 7.4e+20, "conduction_bottom_at": "zone-boundary point k = (0, 0.5, 0)", "distance_to_the_next_conduction_band_eV": 0.12, "hole_mass_mₑ": 2.9, "hole_masses_by_direction_mₑ": {"at 4° from [1−1−1]": 1.3, "at 26° from b": 4.6, "at 30° from [1−11]": "over 50"}, "hole_density_of_states_mass_mₑ": 5.0, "effective_density_of_valence_states_at_300_K_per_cm3": 2.8e+20, "valence_top_at": "zone-boundary point k = (0.5, 0, 0.5)", "distance_to_the_next_valence_band_eV": 0.1}, "structure": {"cell": {"a": 6.873, "b": 6.876, "c": 10.524, "alpha": 87.86, "beta": 83.17, "gamma": 68.17}, "sites": [["Na", "2i", 0.2163, 0.3234, 0.4123], ["H", "2i", -0.0317, 0.8238, 0.0876], ["H", "2i", 0.0684, 0.3396, 0.1588], ["H", "2i", 0.1146, 0.7573, 0.6942], ["H", "2i", 0.2013, 0.513, 0.6757], ["H", "2i", 0.2403, 0.9853, 0.5739], ["H", "2i", 0.2375, 0.7695, 0.8999], ["H", "2i", 0.3004, 0.2667, 0.8519], ["C", "2i", 0.0244, 0.8289, 0.3367], ["C", "2i", 0.1273, 0.8071, 0.1012], ["C", "2i", 0.1827, 0.8123, 0.2236], ["C", "2i", 0.2773, 0.776, 0.9958], ["C", "2i", 0.3599, 0.2854, 0.1031], ["C", "2i", 0.3899, 0.7861, 0.2409], ["C", "2i", 0.4441, 0.8089, 0.3722], ["C", "2i", 0.4605, 0.2466, 0.865], ["C", "2i", 0.4835, 0.7499, 0.0122], ["O", "2i", 0.0533, 0.693, 0.4185], ["O", "2i", 0.0769, 0.6348, 0.7111], ["O", "2i", 0.1497, 0.0034, 0.6629], ["O", "2i", 0.1688, 0.3104, 0.0771], ["O", "2i", 0.309, 0.9618, 0.4368], ["O", "2i", 0.3872, 0.3154, 0.5921], ["O", "2i", 0.4057, 0.292, 0.2113]], "relaxed_in": "r²SCAN+rVV10", "starting_structure": "a measured one from the Crystallography Open Database"}, "ground_state": {"method": "r²SCAN+rVV10", "program": "dft", "energy_above_hull_meV_per_atom": 132, "magnetic_order": "none"}, "notes_on_the_results": {"notes": ["Holes, whose edge lies at the zone-boundary point k = (0.5, 0, 0.5): 1.27 mₑ at 4° from [1−1−1], 4.61 at 26° from b and 64 at 30° from [1−11], with a harmonic mean of 2.94. Their density-of-states mass, with all bands and valleys, is 4.99 mₑ. At the edge's own wavevector, the next band lies 0.21 eV lower. Among the states within 0.1 eV of the edge, that vertical distance falls to about 0.10 eV.", "The remaining notes are on the crystal's structure and ground state.", "Its volume ends 5% smaller than in the measured structure from which it began."], "on_the_method": {"known_error": "We have no test on bands as narrow as its electrons', whose masses depend strongly on the functional, and whose real carriers often hop as small polarons, while in our tests the holes' masses of nine semiconductors were 13% off HSE06's."}}, "run_times": {"this_property": ["r²SCAN+rVV10 single point with band energies, 6 runs (48 atoms, 24 k-points): from 9 s (bands at 1 k-point) to 49 s (bands at 320 k-points) on 16 vCPUs (AMD EPYC), summing to 3.0 min.", "BoltzTraP2, band interpolation and Boltzmann transport (48 atoms, 6 bands, 584 irreducible k-points): 8 s on 4 vCPUs (AMD EPYC).", "Together these used 48 vCPU-minutes."]}}